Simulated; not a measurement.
{"series": "Fluorite oxides with 2 Ni on cation sites and 2 anion vacancies, in a cell of 32 formula units, stress-free", "what_changes": "the host", "about": "These values are gathered from the members' own records, and the series may have further members that aren't given here. A pair of members is compared in the methods that have both. The methods disagree on it if two put it in opposite orders, each by more than any stated margin, and it's otherwise too close to tell if one is within that margin. Signs are counted likewise. A percentage is null where the mean size is within the margin. Agreement between methods doesn't show that they're right.", "quantities": [{"quantity": "the monoclinic (P2₁/c) phase's energy over the polar phase's, in meV per formula unit", "methods_and_checks": ["DFT, from structures that the learned potential PET-MAD proposed. Each semilocal functional has its own relaxations, and any other method is a single point on those of r²SCAN+rVV10. The nearest checks against measurements follow, for r²SCAN+rVV10. The tetragonal phase's energy over the monoclinic's at 0 K, against the heats of that change in hot HfO2 and ZrO2: 28% too high on 2 values (mark 30%); the change is 98% off. This missed our marks. Whether the dopants with which one lab found a high remanent polarisation (Y, La, Sr, Ba, Nd, Sm and Er) favour polar over monoclinic HfO2, at 6.25%, more than those with a low one (Al, Ga, In, Mg, Co and Ni): 42 of 42 pairs go the right way. This met our marks. The order within either group wasn't tested. Which way HfO2's phases move with more Y, Sr, Ba, Mg or Ce, against experiment: 5 of 6 go the right way. This met our marks. The wrong one is Mg's."], "members": [{"member": "HfO2", "r²SCAN": -62.7, "PBEsol": -61.5, "HSE06": -70.5}, {"member": "Hf0.5Zr0.5O2", "r²SCAN": -52.7, "PBEsol": -54.0, "HSE06": -64.5}, {"member": "ZrO2", "r²SCAN": -54.7, "PBEsol": -56.3, "HSE06": -66.6}]}, {"quantity": "the tetragonal (P4₂/nmc) phase's energy over the polar phase's, in meV per formula unit", "methods_and_checks": ["DFT, from structures that the learned potential PET-MAD proposed. Each semilocal functional has its own relaxations, and any other method is a single point on those of r²SCAN+rVV10. The nearest checks against measurements follow, for r²SCAN+rVV10. The tetragonal phase's energy over the monoclinic's at 0 K, against the heats of that change in hot HfO2 and ZrO2: 28% too high on 2 values (mark 30%); the change is 98% off. This missed our marks. Whether the dopants with which one lab found a high remanent polarisation (Y, La, Sr, Ba, Nd, Sm and Er) favour polar over monoclinic HfO2, at 6.25%, more than those with a low one (Al, Ga, In, Mg, Co and Ni): 42 of 42 pairs go the right way. This met our marks. The order within either group wasn't tested. Which way HfO2's phases move with more Y, Sr, Ba, Mg or Ce, against experiment: 5 of 6 go the right way. This met our marks. The wrong one is Mg's."], "members": [{"member": "HfO2", "note": "Its own record lists a doubt. The cell that is listed as tetragonal is so only on average. It has distorted with the cell's own period, and only 53% of the Hf and Zr that could have eight bonds keep them. An undistorted tetragonal phase would lie higher.", "r²SCAN": 14.9, "PBEsol": 9.6, "HSE06": 12.3}, {"member": "Hf0.5Zr0.5O2", "note": "Its own record lists a doubt. Of the Hf and Zr that could have eight bonds in the tetragonal cell, fewer keep them in r²SCAN (49%) than in r²SCAN+rVV10 (76%). So that cell has distorted there, and part of the difference between the functionals is one of structure.", "PBEsol": 1.0, "HSE06": 6.8}, {"member": "ZrO2", "r²SCAN": -12.8, "PBEsol": -18.0, "HSE06": -10.0}]}, {"quantity": "the polar phase's gap, in eV", "methods_and_checks": ["DFT, from structures that the learned potential PET-MAD proposed. Each semilocal functional has its own relaxations, and any other method is a single point on those of r²SCAN+rVV10. The gap counts a defect's level. The nearest checks against measurements follow. The HSE06 gap, against a film of Hf0.5Zr0.5O2: 6% too high on 1 value (mark 10%). This met our marks."], "members": [{"member": "HfO2", "r²SCAN+rVV10": 2.42, "r²SCAN": 2.47, "PBEsol": 0.86, "LDA": 0.53, "HSE06": 4.51}, {"member": "Hf0.5Zr0.5O2", "r²SCAN+rVV10": 2.46, "r²SCAN": 2.5, "PBEsol": 0.89, "LDA": 0.57, "HSE06": 4.52}, {"member": "ZrO2", "r²SCAN+rVV10": 2.34, "r²SCAN": 2.39, "PBEsol": 0.79, "LDA": 0.45, "HSE06": 4.4}], "agreement": {"margin": 0.03, "all methods": {"on_each_member's_sign": {"agree": 3, "disagree": 0}, "on_each_pair's_order": {"agree": 2, "disagree": 0, "too_close_to_tell": 1}}, "r²SCAN against r²SCAN+rVV10": {"on_each_member's_sign": {"agree": 3, "disagree": 0}, "on_each_pair's_order": {"agree": 2, "disagree": 0, "too_close_to_tell": 1}, "mean_difference": 0.0467, "mean_absolute_difference_as_percent_of_the_mean_size": 1.9, "mean_absolute_difference_in_changes_between_members_as_percent_of_their_mean_size": 8.3}, "PBEsol against r²SCAN+rVV10": {"on_each_member's_sign": {"agree": 3, "disagree": 0}, "on_each_pair's_order": {"agree": 2, "disagree": 0, "too_close_to_tell": 1}, "mean_difference": -1.56, "mean_absolute_difference_as_percent_of_the_mean_size": 64.8, "mean_absolute_difference_in_changes_between_members_as_percent_of_their_mean_size": 16.7}, "LDA against r²SCAN+rVV10": {"on_each_member's_sign": {"agree": 3, "disagree": 0}, "on_each_pair's_order": {"agree": 3, "disagree": 0}, "mean_difference": -1.89, "mean_absolute_difference_as_percent_of_the_mean_size": 78.5, "mean_absolute_difference_in_changes_between_members_as_percent_of_their_mean_size": 0.0}, "HSE06 against r²SCAN+rVV10": {"on_each_member's_sign": {"agree": 3, "disagree": 0}, "on_each_pair's_order": {"agree": 2, "disagree": 0, "too_close_to_tell": 1}, "mean_difference": 2.07, "mean_absolute_difference_as_percent_of_the_mean_size": 86.0, "mean_absolute_difference_in_changes_between_members_as_percent_of_their_mean_size": 25.0}}}, {"quantity": "the barrier to uniform reversal by the tetragonal structure, in meV per formula unit", "methods_and_checks": ["DFT, from structures that the learned potential PET-MAD proposed. Each semilocal functional has its own relaxations, and any other method is a single point on those of r²SCAN+rVV10. A barrier is its top over the starting state, so it leaves out the larger climb from any lower structure on the way. Barriers have no measured values. The nearest checks against measurements follow, for r²SCAN+rVV10. The steepest slope of a uniform reversal's energy against its polarisation, on the route where it's least, against the coercive fields along c of (111) HfO2 films with Ce, Y or Zr: 7.7 times as large on 5 values (mark 50%). This missed our marks. Films switch by nuclei and moving walls."], "members": [{"member": "HfO2", "r²SCAN+rVV10": 62.4, "r²SCAN": 60.4, "PBEsol": 59.4, "LDA": 60.2, "HSE06": 58.0}, {"member": "Hf0.5Zr0.5O2", "note": "Its own record lists a doubt. In r²SCAN, the top of the route by the tetragonal structure didn't settle, so it has no value there.", "r²SCAN+rVV10": 47.3, "PBEsol": 48.1, "LDA": 44.2, "HSE06": 42.2}, {"member": "ZrO2", "r²SCAN+rVV10": 19.5, "r²SCAN": 22.4, "PBEsol": 21.5, "LDA": 15.6, "HSE06": 20.3}], "agreement": {"margin": 2.0, "all methods": {"on_each_member's_sign": {"agree": 3, "disagree": 0}, "on_each_pair's_order": {"agree": 3, "disagree": 0}}, "PBEsol against r²SCAN+rVV10": {"on_each_member's_sign": {"agree": 3, "disagree": 0}, "on_each_pair's_order": {"agree": 3, "disagree": 0}, "mean_difference": -0.0667, "mean_absolute_difference_as_percent_of_the_mean_size": 4.5}, "LDA against r²SCAN+rVV10": {"on_each_member's_sign": {"agree": 3, "disagree": 0}, "on_each_pair's_order": {"agree": 3, "disagree": 0}, "mean_difference": -3.07, "mean_absolute_difference_as_percent_of_the_mean_size": 7.1, "mean_absolute_difference_in_changes_between_members_as_percent_of_their_mean_size": 4.0}, "HSE06 against r²SCAN+rVV10": {"on_each_member's_sign": {"agree": 3, "disagree": 0}, "on_each_pair's_order": {"agree": 3, "disagree": 0}, "mean_difference": -2.9, "mean_absolute_difference_as_percent_of_the_mean_size": 8.0, "mean_absolute_difference_in_changes_between_members_as_percent_of_their_mean_size": 13.8}, "r²SCAN against r²SCAN+rVV10": {"on_each_member's_sign": {"agree": 2, "disagree": 0}, "on_each_pair's_order": {"agree": 1, "disagree": 0}, "mean_difference": 0.45, "mean_absolute_difference_in_changes_between_members_as_percent_of_their_mean_size": 11.4}}}, {"quantity": "the barrier to uniform reversal across the cation planes, in meV per formula unit", "methods_and_checks": ["DFT, from structures that the learned potential PET-MAD proposed. Each semilocal functional has its own relaxations, and any other method is a single point on those of r²SCAN+rVV10. A barrier is its top over the starting state, so it leaves out the larger climb from any lower structure on the way. Barriers have no measured values. The nearest checks against measurements follow, for r²SCAN+rVV10. The steepest slope of a uniform reversal's energy against its polarisation, on the route where it's least, against the coercive fields along c of (111) HfO2 films with Ce, Y or Zr: 7.7 times as large on 5 values (mark 50%). This missed our marks. Films switch by nuclei and moving walls."], "members": [{"member": "HfO2", "r²SCAN+rVV10": 177.0, "r²SCAN": 184.5, "PBEsol": 172.9, "LDA": 173.0, "HSE06": 197.8}, {"member": "Hf0.5Zr0.5O2", "r²SCAN+rVV10": 167.0, "r²SCAN": 174.2, "PBEsol": 161.9, "LDA": 163.0, "HSE06": 186.9}, {"member": "ZrO2", "r²SCAN+rVV10": 142.6, "r²SCAN": 150.8, "PBEsol": 139.3, "LDA": 139.1, "HSE06": 166.9}], "agreement": {"margin": 2.0, "all methods": {"on_each_member's_sign": {"agree": 3, "disagree": 0}, "on_each_pair's_order": {"agree": 3, "disagree": 0}}, "r²SCAN against r²SCAN+rVV10": {"on_each_member's_sign": {"agree": 3, "disagree": 0}, "on_each_pair's_order": {"agree": 3, "disagree": 0}, "mean_difference": 7.63, "mean_absolute_difference_as_percent_of_the_mean_size": 4.7, "mean_absolute_difference_in_changes_between_members_as_percent_of_their_mean_size": 2.9}, "PBEsol against r²SCAN+rVV10": {"on_each_member's_sign": {"agree": 3, "disagree": 0}, "on_each_pair's_order": {"agree": 3, "disagree": 0}, "mean_difference": -4.17, "mean_absolute_difference_as_percent_of_the_mean_size": 2.6, "mean_absolute_difference_in_changes_between_members_as_percent_of_their_mean_size": 5.2}, "LDA against r²SCAN+rVV10": {"on_each_member's_sign": {"agree": 3, "disagree": 0}, "on_each_pair's_order": {"agree": 3, "disagree": 0}, "mean_difference": -3.83, "mean_absolute_difference_in_changes_between_members_as_percent_of_their_mean_size": 1.5}, "HSE06 against r²SCAN+rVV10": {"on_each_member's_sign": {"agree": 3, "disagree": 0}, "on_each_pair's_order": {"agree": 3, "disagree": 0}, "mean_difference": 21.7, "mean_absolute_difference_as_percent_of_the_mean_size": 13.4, "mean_absolute_difference_in_changes_between_members_as_percent_of_their_mean_size": 12.8}}}, {"quantity": "the barrier on the lowest free path found, in meV per formula unit", "methods_and_checks": ["DFT, from structures that the learned potential PET-MAD proposed. Each semilocal functional has its own relaxations, and any other method is a single point on those of r²SCAN+rVV10. A barrier is its top over the starting state, so it leaves out the larger climb from any lower structure on the way. On a free path the rows of atoms needn't reverse in step, so its barrier depends on the cell's size. The main method is r²SCAN+rVV10. The other methods have only the saddle that is highest in the main one. Barriers have no measured values. The nearest checks against measurements follow, for r²SCAN+rVV10. The steepest slope of a uniform reversal's energy against its polarisation, on the route where it's least, against the coercive fields along c of (111) HfO2 films with Ce, Y or Zr: 7.7 times as large on 5 values (mark 50%). This missed our marks. Films switch by nuclei and moving walls."], "members": [{"member": "HfO2", "note": "Its own record lists a doubt. In LDA no saddle was found near the free path's top, so it has no value there. The search for electronic states lowered the free path's top by 0.20 eV a cell in PBEsol. The lower energy is used, but the atoms weren't relaxed again in that state. In the free path's top the DFT code warned of lost_moment. The cell's net moment differs between the free path's top and the polar phase, at 2 against 4 μB in PBEsol, so the energy between them includes a change of spins.", "r²SCAN+rVV10": 43.5, "r²SCAN": 40.4, "PBEsol": 29.1, "HSE06": 34.7}, {"member": "Hf0.5Zr0.5O2", "note": "Its own record lists a doubt. In LDA no saddle was found near the free path's top, so it has no value there. The search for electronic states lowered the free path's top by 0.17 eV a cell in PBEsol. The lower energy is used, but the atoms weren't relaxed again in that state. In the free path's top the DFT code warned of lost_moment. The cell's net moment differs between the free path's top and the polar phase, at 2 against 4 μB in PBEsol, so the energy between them includes a change of spins.", "r²SCAN+rVV10": 33.0, "r²SCAN": 30.0, "PBEsol": 22.1, "HSE06": 26.8}, {"member": "ZrO2", "r²SCAN+rVV10": 17.2, "r²SCAN": 18.2, "PBEsol": 17.3, "LDA": 12.9, "HSE06": 18.3}], "agreement": {"margin": 2.0, "all methods": {"on_each_member's_sign": {"agree": 3, "disagree": 0}, "on_each_pair's_order": {"agree": 3, "disagree": 0}}, "r²SCAN against r²SCAN+rVV10": {"on_each_member's_sign": {"agree": 3, "disagree": 0}, "on_each_pair's_order": {"agree": 3, "disagree": 0}, "mean_absolute_difference_as_percent_of_the_mean_size": 7.6, "mean_absolute_difference_in_changes_between_members_as_percent_of_their_mean_size": 15.6}, "PBEsol against r²SCAN+rVV10": {"on_each_member's_sign": {"agree": 3, "disagree": 0}, "on_each_pair's_order": {"agree": 3, "disagree": 0}, "mean_difference": -8.4, "mean_absolute_difference_as_percent_of_the_mean_size": 27.1, "mean_absolute_difference_in_changes_between_members_as_percent_of_their_mean_size": 55.1}, "HSE06 against r²SCAN+rVV10": {"on_each_member's_sign": {"agree": 3, "disagree": 0}, "on_each_pair's_order": {"agree": 3, "disagree": 0}, "mean_difference": -4.63, "mean_absolute_difference_as_percent_of_the_mean_size": 17.2, "mean_absolute_difference_in_changes_between_members_as_percent_of_their_mean_size": 37.6}}}, {"quantity": "the polarisation that reverses by the tetragonal structure, in μC/cm²", "methods_and_checks": ["DFT, from structures that the learned potential PET-MAD proposed. Each semilocal functional has its own relaxations, and any other method is a single point on those of r²SCAN+rVV10. The nearest checks against measurements follow, for r²SCAN+rVV10. The polarisation by the tetragonal route, against spontaneous ones inferred from Y-doped HfO2 films: 12% off on 3 values (mark 20%). This met our marks. That polarisation, against √3 times the remanent one of (111) HfO2 films with Ce, Y or Zr: 2.1 times as large on 5 values (mark 20%); the changes are 46% off; 2 of 2 go the right way. This missed our marks. A remanent value counts only the part of a film that is polar and switches."], "members": [{"member": "HfO2", "r²SCAN+rVV10": 46.1, "r²SCAN": 44.5, "LDA": 48.5}, {"member": "Hf0.5Zr0.5O2", "r²SCAN+rVV10": 45.2, "r²SCAN": 43.7, "PBEsol": 45.9}, {"member": "ZrO2", "r²SCAN+rVV10": 44.2, "r²SCAN": 42.7, "PBEsol": 45.3}]}, {"quantity": "the polarisation that reverses across the cation planes, in μC/cm²", "methods_and_checks": ["DFT, from structures that the learned potential PET-MAD proposed. Each semilocal functional has its own relaxations, and any other method is a single point on those of r²SCAN+rVV10. The nearest checks against measurements follow, for r²SCAN+rVV10. The polarisation by the tetragonal route, against spontaneous ones inferred from Y-doped HfO2 films: 12% off on 3 values (mark 20%). This met our marks. That polarisation, against √3 times the remanent one of (111) HfO2 films with Ce, Y or Zr: 2.1 times as large on 5 values (mark 20%); the changes are 46% off; 2 of 2 go the right way. This missed our marks. A remanent value counts only the part of a film that is polar and switches."], "members": [{"member": "HfO2", "r²SCAN+rVV10": 69.6, "r²SCAN": 70.3, "PBEsol": 69.4}, {"member": "Hf0.5Zr0.5O2", "r²SCAN+rVV10": 70.0, "r²SCAN": 70.7, "PBEsol": 69.7}, {"member": "ZrO2", "r²SCAN+rVV10": 70.5, "r²SCAN": 71.3, "PBEsol": 70.4}], "agreement": {"margin": 0.3, "all methods": {"on_each_member's_sign": {"agree": 3, "disagree": 0}, "on_each_pair's_order": {"agree": 2, "disagree": 0, "too_close_to_tell": 1}}, "r²SCAN against r²SCAN+rVV10": {"on_each_member's_sign": {"agree": 3, "disagree": 0}, "on_each_pair's_order": {"agree": 3, "disagree": 0}, "mean_difference": 0.733, "mean_absolute_difference_as_percent_of_the_mean_size": 1.0, "mean_absolute_difference_in_changes_between_members_as_percent_of_their_mean_size": 11.1}, "PBEsol against r²SCAN+rVV10": {"on_each_member's_sign": {"agree": 3, "disagree": 0}, "on_each_pair's_order": {"agree": 2, "disagree": 0, "too_close_to_tell": 1}, "mean_difference": -0.2, "mean_absolute_difference_as_percent_of_the_mean_size": 0.3, "mean_absolute_difference_in_changes_between_members_as_percent_of_their_mean_size": 22.2}}}]}